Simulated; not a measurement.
{"formula": "Sb2Se2S", "space_group": "R3m", "property": "relaxed structure and formation energy", "method": {"name": "r²SCAN+rVV10", "program": "our DFT code", "known_error": "On layered crystals in our tests, it missed measured formation enthalpies by 0.08 eV per atom and volumes by 1.9% on average. Its competing phases and elements may have used any of our builds. Put on one zero, their energies agreed within 0.13 meV per atom in nine of ten, but about one magnetic run in fifty ended in another state."}, "notes": ["The values with spin–orbit coupling rest on a further run, with no atom moved. All the others leave it out. In our tests on six compounds, our DFT code and VASP differed by 0.01 eV per atom on average in the coupling's effect on the formation energy.", "The hull is built from a list of measured and predicted phases of these elements, in the same method. Most of those were relaxed by a learned potential and then loosely by DFT, which in a few left the potential's cell as it was.", "A label such as Sb1 counts that element's sites, in the structure's order.", "The formation energy is relative to rhombohedral Sb, trigonal Se and orthorhombic S₈.", "Without spin–orbit coupling, a narrow gap in r²SCAN+rVV10 of a compound of Sb, Te, Hg or Tl can be too wide as well as too narrow.", "With spin–orbit coupling a gap in r²SCAN+rVV10 is usually too narrow, so it needn't be nearer the real one than the gap without."], "caution": "Some of these results are doubtful; see the notes after them.", "structure": {"cell": {"a": 3.983, "c": 28.615}, "sites": [["Sb", "3a", 0, 0, 0], ["Sb", "3a", 0, 0, 0.2004], ["Se", "3a", 0, 0, 0.388], ["Se", "3a", 0, 0, 0.5997], ["S", "3a", 0, 0, 0.8189]], "relaxed_in": "r²SCAN+rVV10", "before_relaxation": {"source": "a calculated one from the Alexandria database", "space_group": "R3m", "cell": {"a": 4.022, "c": 30.52}, "sites": [["Sb", "3a", 0, 0, 0], ["Sb", "3a", 0, 0, 0.2077], ["Se", "3a", 0, 0, 0.3851], ["Se", "3a", 0, 0, 0.6037], ["S", "3a", 0, 0, 0.8291]]}}, "values": {"formation_energy_eV_per_atom": -0.252, "energy_above_hull_meV_per_atom": 47, "cohesive_energy_eV_per_atom": 3.07, "band_gap_eV": 0.52, "gap_is_direct": true, "least_direct_gap_eV": 0.52, "density_g_per_cm3": 5.49, "volume_Å3_per_atom": 26.22, "magnetic_order": "none", "formation_energy_with_spin_orbit_eV_per_atom": -0.242, "band_gap_with_spin_orbit_eV": 0.39, "least_direct_gap_with_spin_orbit_eV": 0.39, "dimensions_of_bonding": 2, "is_polar": true, "nearest_neighbours_Å": {"Sb–S": 2.68, "Sb–Se": 2.78}, "neighbours": {"Sb1": "6 Se (3 at 2.78 and 3 at 2.99 Å) [SbSe₆ octahedron, angles 83 to 92°]", "Sb2": "3 S at 2.68 Å and 3 Se at 2.98 Å [SbS₃Se₃ octahedron, angles 84 to 96°]", "Se1": "3 Sb at 2.78 Å", "Se2": "6 Sb (3 at 2.98 and 3 at 2.99 Å)", "S": "3 Sb at 2.68 Å"}, "shortest_distances_of_other_pairs_Å": {"Sb–Sb": 3.98}, "lowest_mixture_of_other_formulas": [{"formula": "Sb2Se3", "space_group": "Pnma", "share_of_atoms": 0.667, "formation_energy_eV_per_atom": -0.289, "structure_is_from": "the Materials Project"}, {"formula": "Sb2S3", "space_group": "Pnma", "share_of_atoms": 0.333, "formation_energy_eV_per_atom": -0.319, "structure_is_from": "the Materials Project"}], "energy_above_that_mixture_meV_per_atom": 47}, "measured": ["Measured on Sb2Se2S (alloy, Pnma): band gap 1.25 eV (nanostructure, optical absorption)."], "notes_on_the_results": {"notes": ["DFT reaches this structure both by itself and after a learned potential has taken the relaxation's first steps. No distortion of lower symmetry was looked for, except any that an order of spins or orbitals brings, so the crystal may be unstable against one.", "With a gap as narrow as this crystal's, r²SCAN+rVV10 can put the wrong valley lowest, as it does in Ge.", "Through its 6 Se, Sb1 shares edges with 9 Sb, and corners with 3 Sb (Sb–Se–Sb 180°). Through its 3 Se and 3 S, Sb2 shares edges with 9 Sb, and corners with 3 Sb (Sb–Se–Sb 180°).", "The strongest bonds, judged by their lengths, form layers, and the shortest contact between those is Se–S at 3.62 Å.", "Another structure of this formula, one from OQMD in space group R-3m, lies 23 meV per atom below the crystal. That structure has a formation energy of −0.275 eV per atom and 26.2 Å³ per atom, and is listed with 5 atoms in its primitive cell. On its own mesh of k-points, that structure's gap is 0.1 eV in r²SCAN+rVV10 (a full calculation, which looks between those k-points, may find it up to 1 eV narrower, or closed).", "The relaxed crystal is itself among the listed phases, one built by analogy with a form of Sb₂TeSe₂.", "No moments survive from a start with parallel spins.", "The band gap is direct, at Γ."]}, "run_times": {"relaxation_and_ground_state": ["The learned potential PET-MAD, first guess at the structure, which DFT may not use (5 atoms): 10 s on 4 vCPUs (Intel Xeon).", "Our DFT code, r²SCAN+rVV10 single point, 3 runs (5 atoms, 100 k-points): from 6 s to 10 s (spin-polarised) on 4 vCPUs (AMD EPYC), summing to 24 s.", "Our DFT code, r²SCAN+rVV10 relaxation, 3 runs (5 atoms): from 8 s (100 k-points, 5 steps) to 13 s (147 k-points, 7 steps) on 4 vCPUs (AMD EPYC), summing to 31 s.", "Our DFT code, r²SCAN+rVV10 relaxation (5 atoms, 392 k-points, 6 steps): 7 s on 16 vCPUs (AMD EPYC).", "Our DFT code, r²SCAN+rVV10 single point with band energies, 2 runs (5 atoms, 242 k-points): 9 s (bands at 14 k-points) and 14 s (bands at 104 k-points) on 4 vCPUs (AMD EPYC).", "Our DFT code, r²SCAN+rVV10+SOC single point with band energies (5 atoms, 100 k-points, bands at 8 k-points): 13 s on 4 vCPUs (AMD EPYC).", "Our DFT code, r²SCAN+rVV10+SOC single point with band energies (5 atoms, 100 k-points, with a search for the band edges over many further k-points): 9 s on 16 vCPUs (AMD EPYC).", "Together these used 11 vCPU-minutes."]}}